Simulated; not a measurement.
{"formula": "NiAl2O4", "space_group": "Imma", "property": "dielectric response", "method": {"name": "r²SCAN+U (U = 2.4 eV on Ni) finite displacements for the vibrations and the Born charges, by forces and Berry phases, and HSE06 perturbation theory for the electronic permittivity, at 0 K, in its magnetic order", "program": "dft", "known_error": "In our tests of this method on magnetic insulators in which HSE06 gave a value, most of them with a U, the electronic permittivity was typically 5% from the measured one (12 crystals, whose mean errors reached 10%), and the static one typically 7% (15, many measured at room temperature, whose mean errors reached 21%)."}, "notes": ["Perturbation theory here doesn't take r²SCAN with spin, so the electronic permittivity is HSE06's, on the same structure.", "The indices and the reflectance, at normal incidence, hold well below the gap and above the vibrations, and the polarisability is by Clausius and Mossotti's relation. A single permittivity is a mean over directions, and the single index and the reflectance follow from the mean electronic permittivity. The principal indices are listed lowest first, and the birefringence is their spread.", "Tensors have x along a and y in the plane of a and b, and a Born tensor is that of the atom at its site's listed position, with a row for each direction of the field. An element's sites are numbered in the structure's order.", "The listed frequencies are harmonic, at Γ and transverse, with each degenerate set given once. Stability away from Γ wasn't calculated.", "The remaining notes are on the crystal's structure and ground state.", "In our tests on oxides of divalent Mn or Ni, the gap in r²SCAN with a U was mostly too narrow, by up to 1.8 eV.", "r²SCAN+U can choose the wrong magnetic order, or give one to a crystal that really has none."], "caution": "The crystal's structure or ground state is in some doubt; see the notes after the results.", "structure": {"cell": {"a": 5.627, "b": 5.735, "c": 8.066}, "sites": [["Ni", "4c", 0.25, 0.25, 0.25], ["Al", "4a", 0, 0, 0], ["Al", "4e", 0, 0.25, 0.6328], ["O", "8h", 0, 0.0029, 0.7662], ["O", "8i", 0.2347, 0.25, 0.9961]], "relaxed_in": "r²SCAN+U (U = 2.4 eV on Ni)", "starting_structure": "a calculated one from the Alexandria database"}, "values": {"static_permittivity": 8.48, "electronic_permittivity": 3.36, "ionic_permittivity": 5.12, "refractive_index": 1.83, "principal_refractive_indices": [1.828, 1.835, 1.836], "birefringence": 0.008, "reflectance_below_the_gap": 0.086, "electronic_polarisability_Å3_per_formula_unit": 6.84, "static_permittivity_tensor": [[8.69, 0, 0], [0, 9.0, 0], [0, 0, 7.74]], "electronic_permittivity_tensor": [[3.37, 0, 0], [0, 3.37, 0], [0, 0, 3.34]], "born_charges_e": [{"site": "Ni", "mean": 1.84, "tensor": [[1.91, 0, 0.13], [0, 1.85, 0], [0.1, 0, 1.76]]}, {"site": "Al1", "mean": 3.0, "tensor": [[2.84, 0, 0], [0, 3.11, 0.26], [0, 0.25, 3.04]]}, {"site": "Al2", "mean": 2.95, "tensor": [[2.89, 0, 0], [0, 3.01, 0], [0, 0, 2.94]]}, {"site": "O1", "mean": -1.93, "tensor": [[-1.77, 0, 0], [0, -2.16, 0.21], [0, 0.13, -1.88]]}, {"site": "O2", "mean": -1.96, "tensor": [[-2.06, 0, 0.18], [0, -1.83, 0], [0.25, 0, -2.0]]}], "infrared_active_frequencies_cm-1": [191, 234, 250, 255, 298, 311, 407, 439, 452, 473, 482, 521, 527, 553, 556, 595, 622, 673, 708, 740], "permittivity_that_each_adds": [0.01, 0.02, 0.13, 0.06, 0.0, 0.0, 1.3, 1.18, 0.67, 0.01, 0.02, 0.3, 0.08, 0.02, 0.23, 0.0, 0.37, 0.36, 0.3, 0.06], "other_optical_frequencies_cm-1": [205, 312, 315, 318, 333, 344, 376, 380, 382, 397, 446, 558, 574, 590, 601, 644, 676, 711, 767], "highest_polar_longitudinal_frequency_cm-1": 870}, "measured": ["Measured on Al2NiO4 (alloy, Fd-3m): highest zone-centre phonon 748 cm⁻¹ (nanostructure, Raman).", "Measured on Ni(AlO2)2 (Fd-3m): refractive index 1.875 (at 589 nm).", "Measured on Al2NiO4 (alloy, Fd-3m): static permittivity 8.04 (microwave measurement)."], "ground_state": {"method": "r²SCAN+U", "program": "dft", "energy_above_hull_meV_per_atom": 20, "magnetic_order": "antiferromagnetic"}, "notes_on_the_results": {"notes": ["Of the 5.12 that the ions add to the mean permittivity, 1.30 comes from the vibration at 407 cm⁻¹ (kinetic energy 50% O, 35% Al and 15% Ni), 1.18 from that at 439 cm⁻¹ (69% O, 20% Ni and 11% Al) and 0.67 from that at 452 cm⁻¹ (56% O, 29% Ni and 15% Al). The lowest vibration that adds 0.1 or more is at 250 cm⁻¹ (52% Ni, 31% Al and 16% O), and adds 0.13. The polar vibrations' mean frequency, weighted by what each adds and taken over inverse squares, is 450 cm⁻¹.", "The lowest optical vibration's kinetic energy is 79% Ni and 12% Al, and the highest one's 97% O.", "The structure's symmetry forbids piezoelectricity.", "For comparison, the crystal was relaxed again and calculated wholly in PBEsol, with a U of 6.2 eV on Ni. Its volume there is 0.4% larger. Its gap on the k-mesh is then 3.49 eV. That gives a mean electronic permittivity of 3.69 and a static one of 9.00, with the lowest vibration at 185 cm⁻¹. That relaxation, and any run in PBEsol with phonons or Berry phases, count in this record's times, but not in its values.", "The remaining notes are on the crystal's structure and ground state.", "The crystal lies 20 meV per atom above another structure of this formula, one from OQMD in space group P4_122."]}, "run_times": {"this_property": ["r²SCAN+U finite-difference Γ-point phonons with their ground state (28 atoms, 36 k-points, spin-polarised): 2.6 min on 16 vCPUs (Intel Xeon).", "r²SCAN+U single point with Berry-phase polarisation, 3 runs (28 atoms, 48 k-points, spin-polarised): 21 to 52 s each on 4 vCPUs (Intel Xeon), summing to 1.8 min.", "r²SCAN+U single point with Berry-phase polarisation, 13 runs (28 atoms, 48 k-points, spin-polarised): 12 to 20 s each on 16 vCPUs, summing to 3.7 min.", "HSE06 single point (28 atoms, 12 k-points, spin-polarised): 22 s on 16 vCPUs (Intel Xeon).", "HSE06 DFPT permittivity and Born charges with their ground state (28 atoms, 12 k-points, further k-points of its own for the field's response, spin-polarised): 6.4 min on 16 vCPUs (Intel Xeon).", "PBEsol+U single point (28 atoms, 36 k-points, spin-polarised): 14 s on 4 vCPUs (Intel Xeon).", "PBEsol+U single point (28 atoms, 150 k-points, spin-polarised): 14 s on 16 vCPUs (Intel Xeon).", "PBEsol+U relaxation (28 atoms, 36 k-points, spin-polarised, 5 steps): 13 s on 16 vCPUs (Intel Xeon).", "PBEsol+U single point with band energies, 2 runs (28 atoms, 150 k-points, spin-polarised): 22 s (bands at 8 k-points) and 34 s (bands at 73 k-points) on 16 vCPUs (Intel Xeon).", "PBEsol+U DFPT Γ-point phonons, permittivity and Born charges with their ground state (28 atoms, 36 k-points, further k-points of its own for the field's response, spin-polarised): 99 s on 16 vCPUs (Intel Xeon).", "Together these used 4.4 vCPU-hours."]}}